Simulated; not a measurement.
{"formula": "Li4(BH4)(NH2)3", "space_group": "I2_13", "property": "orbital make-up of the electronic states", "method": {"name": "r²SCAN, with Löwdin's projections of the states", "program": "our DFT code", "known_error": "In our tests on 61 crystals, our DFT code and VASP agreed within 0.05 eV on a centre and 1 point on a share nine times in ten, but another choice of orbitals often changes a share by 10 to 60% of itself, and typically moves a centre by 0.1 eV, or by 0.3 for an early metal's d and 0.7 for a metal's p."}, "notes": ["Our DFT code projects the states on free atoms' orbitals, made orthogonal by Löwdin's method, and our own script averages over energy, so counts and shares are approximate.", "A shell's centre is the mean energy of the middle 80% of its filled states, over all its element's atoms, and its marks are the means around their 10% and 90% points. Its count includes its share of the bonds, so a formally empty shell has one too.", "What a shell has below the lowest energy that is counted, as in the 2s bands of N, O and F, is left out, so its count can be short.", "Energies are from the valence-band top, and states are counted down to −12 eV. A shell may have gaps between its marks, so its centre is a mean and needn't be a level. Weight in a distant band can pull a mark far out, and the centre too.", "The shares of the highest filled and the lowest empty state are means over any states that are degenerate with them. Those within 0.3 eV can differ, since a flatter band nearby can outweigh that state.", "The remaining notes are on the crystal's structure and ground state.", "The gap in r²SCAN is typically 20 to 30% too narrow, by our tests."], "caution": "Some of these results are doubtful; see the notes after them.", "values": {"filled_shells": {"B 2p": {"electrons_per_atom": 2.9, "centre_eV": -2.78, "lower_mark_eV": -3.4, "upper_mark_eV": -2.0}, "N 2p": {"electrons_per_atom": 4.6, "centre_eV": -2.37, "lower_mark_eV": -5.7, "upper_mark_eV": -0.2}, "H 1s": {"electrons_per_atom": 0.7, "centre_eV": -4.41, "lower_mark_eV": -8.0, "upper_mark_eV": -2.2}}, "shares_within_0.3_eV_of_the_valence_band_top_percent": {"N 2p": 93, "B 2p": 1, "the rest": 5}, "shares_within_0.3_eV_of_the_conduction_band_bottom_percent": {"H 1s": 19, "N 2p": 7, "B 2p": 1, "the rest": 73}, "shares_of_the_highest_filled_state_percent": {"N 2p": 93, "B 2p": 2, "H 1s": 1, "the rest": 4}, "shares_of_the_lowest_empty_state_percent": {"H 1s": 17, "N 2p": 5, "the rest": 77}}, "structure": {"cell": {"a": 10.472}, "sites": [["Li", "8a", 0.267, 0.267, 0.267], ["Li", "12b", 0.7304, 0, 0.25], ["Li", "12b", 0.9676, 0, 0.25], ["B", "8a", 0.1385, 0.1385, 0.1385], ["N", "24c", 0.1104, 0.3675, 0.8475], ["H", "8a", 0.0713, 0.0713, 0.0713], ["H", "24c", 0.0547, 0.4468, 0.8568], ["H", "24c", 0.0721, 0.3346, 0.3689], ["H", "24c", 0.1056, 0.1324, 0.2501]], "relaxed_in": "r²SCAN", "starting_structure": "a measured one from the Crystallography Open Database"}, "ground_state": {"method": "r²SCAN", "program": "our DFT code", "energy_above_hull_meV_per_atom": 5, "magnetic_order": "none"}, "notes_on_the_results": {"notes": ["The rest of the states lies in shells that aren't named, such as most elements' outer s, or in no orbital, as between the atoms. At the conduction-band bottom it is so large that the named shells are a poor description. Most metals' empty p shells aren't projected on, so their neighbours' counts and shares take in part of that weight.", "The remaining notes are on the crystal's structure and ground state.", "Its volume ends 6% smaller than in the measured structure from which it began, which is beyond the usual error."]}, "run_times": {"this_property": ["Our DFT code, r²SCAN single point with density of states (72 atoms, 4×4×4 k-mesh, 8×8×8 k-mesh for the density of states): 55 s on 16 vCPUs (AMD EPYC)."]}}